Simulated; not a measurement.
{"formula": "Sr2NiCmO6", "space_group": "Fm-3m", "property": "orbital make-up of the electronic states", "method": {"name": "r²SCAN+U (U = 2.4 eV on Ni), with Löwdin's projections of the states", "program": "our DFT code", "known_error": "In our tests on eleven compounds of Cr to Ni, VASP's U, which acts on other orbitals than our DFT code's, gave the d states 1 to 9 points more of the valence edge, in one made the lowest empty state another band's, and moved the d states' centre up by up to 0.4 eV and the anion's p down by up to 0.6 in the five where those were compared, while another choice of orbitals often changes a share by 10 to 60% of itself."}, "notes": ["Our DFT code projects the states on free atoms' orbitals, made orthogonal by Löwdin's method, and our own script averages over energy, so counts and shares are approximate.", "A shell's centre is the mean energy of the middle 80% of its filled states, over all its element's atoms, and its marks are the means around their 10% and 90% points. Its count includes its share of the bonds, so a formally empty shell has one too.", "What a shell has below the lowest energy that is counted, as in the 2s bands of N, O and F, is left out, so its count can be short.", "Energies are from the valence-band top, and states are counted down to −12 eV. A shell may have gaps between its marks, so its centre is a mean and needn't be a level. Weight in a distant band can pull a mark far out, and the centre too.", "The U lowers the filled states of the shell that it acts on and raises the empty ones, so these figures depend on its size.", "In reality the 5f states of Cm are much changed by spin–orbit coupling and by correlation, which are left out, so their figures are only a rough guide.", "The shares of the highest filled and the lowest empty state are means over any states that are degenerate with them. Those within 0.3 eV can differ, since a flatter band nearby can outweigh that state.", "The rest of the states lies in shells that aren't named, such as most elements' outer s, or in no orbital, as between the atoms. Most metals' empty p shells aren't projected on, so their neighbours' counts and shares take in part of that weight.", "The empty d shell of Sr is projected on for the shares, and not for the counts.", "The d shells of Sr and Cm are wide enough to take in part of the neighbours' states, so their weight in the filled states can be too high.", "The remaining notes are on the crystal's structure and ground state.", "Nearly all the compounds of Cm from which the hull is built are copies of like elements' compounds, so a missing competing phase is likelier than usual.", "The ground state's two gaps alone don't show whether spin–orbit coupling has inverted the bands.", "In our tests on oxides, the gap in r²SCAN with a U missed measured ones by 0.5 eV on average, and was about as often too wide as too narrow.", "r²SCAN+U can choose the wrong magnetic order, or give one to a crystal that really has none."], "caution": "The crystal's structure or ground state is in some doubt; see the notes after the results.", "structure": {"cell": {"a": 8.071}, "sites": [["Sr", "8c", 0.25, 0.25, 0.25], ["Ni", "4a", 0, 0, 0], ["Cm", "4b", 0.5, 0.5, 0.5], ["O", "24e", 0.2429, 0, 0]], "relaxed_in": "r²SCAN+U (U = 2.4 eV on Ni)", "starting_structure": "a guess, made by putting other elements into another crystal's structure, with its cell estimated from like compounds, by learned potentials and a fit to DFT's volumes"}, "values": {"filled_shells": {"Ni 3d": {"electrons_per_atom": 8.1, "centre_eV": -2.95, "lower_mark_eV": -5.0, "upper_mark_eV": -0.8}, "Cm 6d": {"electrons_per_atom": 1.7, "centre_eV": -3.33, "lower_mark_eV": -4.8, "upper_mark_eV": -2.0}, "Cm 5f": {"electrons_per_atom": 6.8, "centre_eV": -2.04, "lower_mark_eV": -3.5, "upper_mark_eV": -0.5}, "O 2p": {"electrons_per_atom": 4.9, "centre_eV": -2.41, "lower_mark_eV": -4.5, "upper_mark_eV": -0.7}}, "shares_within_0.3_eV_of_the_valence_band_top_percent": {"O 2p": 63, "Cm 5f": 25, "Ni 3d": 8, "Sr 4d": 1, "Cm 6d": 1, "the rest": 3}, "shares_within_0.3_eV_of_the_conduction_band_bottom_percent": {"Cm 5f": 54, "O 2p": 33, "Ni 3d": 2, "the rest": 10}, "shares_of_the_highest_filled_state_percent": {"O 2p": 49, "Ni 3d": 38, "Sr 4d": 1, "Cm 6d": 1, "the rest": 11}, "shares_of_the_lowest_empty_state_percent": {"Cm 5f": 61, "O 2p": 26, "Ni 3d": 3, "the rest": 10}, "other_spins_edge_below_the_valence_band_top_eV": 0.53, "other_spins_edge_above_the_conduction_band_bottom_eV": 2.41, "top_and_bottom_have_opposite_spins": false}, "ground_state": {"method": "r²SCAN+U", "program": "our DFT code", "energy_above_hull_meV_per_atom": 47, "magnetic_order": "ferromagnetic"}, "notes_on_the_results": {"notes": ["The remaining notes are on the crystal's structure and ground state.", "The electrons with a U may settle in several states, and this is the lowest that a search found in this cell."]}, "run_times": {"this_property": ["Our DFT code, r²SCAN+U single point with density of states, 2 runs (10 atoms, 7×7×7 k-mesh, 12×12×12 k-mesh for the density of states, spin-polarised): 10 to 15 s each on 16 vCPUs.", "Of these, the runs added for the analysis of the shells (methods run: r²SCAN+U) used 4.0 vCPU-minutes.", "Of these, the runs added for the analysis of the band edges (methods run: r²SCAN+U) used 2.7 vCPU-minutes.", "A calculation may also rest on runs that weren't added for it."]}}